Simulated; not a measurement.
{"material": "YIn₃ on β-Ga₂O₃(001)", "family": "contacts to zinc oxide and gallium oxide", "design": {"semiconductor": "beta-Ga2O3", "face": "(001)", "contact": "YIn3"}, "name": "YIn₃ on β-Ga₂O₃(001)", "semiconductor": "beta-Ga2O3", "semiconductor_face": "(001)", "contact": "YIn3", "contact_structure": "relaxed from COD 1539399", "contact_space_group": "Pm-3m", "spin": "none, so any magnetic order is left out", "terminating_element": null, "segregated_element": null, "method": "Periodic cells of alternating semiconductor and contact, each with two interfaces and its own orientation of the contact, which takes the strain. The learned potential PET-MAD chose each cell's endings and arrangement. The DFT code then relaxed all but the semiconductor's middle in r²SCAN (PAW, 480 eV). A barrier joins r²SCAN's Fermi level to the bulk's HSE06 band edges through the electrostatic potential in that middle. It and the interface energy are means of the cell's two interfaces. The interface energy is against the bulk semiconductor and the strained contact, whose strain energy is the learned potential's, at the chemical potentials given, which are in the middle of any range that is left free, and against the pure element for any added atoms. That with no reservoir has each cell at the potentials that favour it least, of those that the two crystals allow. A relaxation has settled once its forces are under 0.12 eV/Å and the next step promises under 0.03 eV, or once they are under 0.35 eV/Å and two steps have gained under 0.03 eV.", "check_against_measurements": {"summary": "This method failed its comparison with measurements on such contacts. Against published electron barriers of 28 contacts on ZnO and β-Ga₂O₃, it was 0.57 eV off (root mean square), and 0.28 eV too low on average. The difference between two contacts was 0.75 eV off, which is worse than the 0.25 eV of predicting none, as it makes barriers vary with the metal far more than measured ones do. Compounds and interface energies are unchecked. That comparison came before the search was made to favour stoichiometric faces, and a rerun of most of its cases was still worse than predicting none. The calculated gaps of ZnO and β-Ga₂O₃ are only 2.50 and 4.19 eV, against a measured 3.35 (as quoted in Allen's thesis, University of Canterbury, 2008) and 4.88 (as quoted by Mock et al., Physical Review B 96, 245205, 2017), so hole barriers are probably too low. So these values are this method's, and aren't known to be a real contact's.", "properties": {}}, "notes": ["every interface is clean and at 0 K; the search lets the outer 3 to 4 Å of each crystal mix, which for a reactive metal can take up most or all of the contact, as that may be only 11 Å thick", "the search is short and can miss the lowest arrangement, and the barriers have no image lowering or band bending", "the k-mesh is shifted to leave out the zone's centre, so states at a band's very edge aren't sampled; a negative barrier means that the Fermi level lies in the band, and its size is rough", "in choosing the cells, any more or less O than a stoichiometric face has was priced at whichever end of the semiconductor's range of chemical potentials favours it least"], "caution": "Some of these results are doubtful; see the notes after them.", "electron_barrier_eV": -0.12, "hole_barrier_eV": 4.31, "hse06_band_gap_eV": 4.19, "interface_energy_J_per_m2": -2.15, "interface_energy_with_no_reservoir_J_per_m2": 0.08, "values_are": "means over the cells", "cells_without_a_result": 0, "barrier_standard_error_eV": 0.19, "barrier_standard_error_is": "from the 0.27 eV by which such a contact's cells usually scatter", "chemical_potentials_against_the_elements_eV": {"Ga": -2.61, "O": -1.74, "Y": -1.08, "In": -0.36}, "cells": [{"contact_face": "(110)", "contact_strains_percent": [-1.2, -6.1], "area_angstrom2": 55.9, "formula": "Ga48In25O77Y14", "electron_barrier_eV": -0.17, "hole_barrier_eV": 4.36, "interface_energy_J_per_m2": -1.91, "rough_electron_barriers_at_the_semiconductors_upper_and_lower_faces_from_the_field_in_its_middle_eV": [0.15, -0.5], "k_mesh": [4, 4, 1], "largest_force_eV_per_angstrom": 0.048, "relaxation_settled": true, "thickest_mixed_layer_angstrom": 0.0, "contact_atoms": 39, "contact_atoms_over_3.6_angstrom_from_the_semiconductors": 30, "structure_from_the_learned_potential": {"lattice_angstrom": [[4.557, 6.128, 0.0], [-4.557, 6.128, 0.0], [0.852, 1.798, 41.319]], "species": ["In", "In", "In", "In", "In", "Y", "Y", "Y", "Y", "O", "O", "O", "O", "O", "O", "Ga", "Ga", "Ga", "O", "O", "O", "Ga", "Ga", "Ga", "O", "O", "O", "O", "O", "O", "Ga", "Ga", "Ga", "O", "O", "O", "Ga", "Ga", "Ga", "O", "O", "O", "O", "O", "O", "Ga", "Ga", "Ga", "O", "O", "O", "Ga", "Ga", "Ga", "O", "O", "O", "O", "O", "O", "Ga", "Ga", "Ga", "O", "O", "O", "Ga", "Ga", "Ga", "O", "O", "O", "O", "O", "O", "Ga", "Ga", "Ga", "O", "O", "O", "Ga", "Ga", "Ga", "O", "O", "O", "O", "O", "O", "Ga", "Ga", "Ga", "O", "O", "O", "Ga", "Ga", "Ga", "O", "O", "O", "O", "O", "O", "Ga", "Ga", "Ga", "O", "O", "O", "Ga", "Ga", "Ga", "O", "O", "O", "O", "O", "O", "Ga", "Ga", "Ga", "O", "O", "O", "Ga", "Ga", "Ga", "O", "O", "O", "O", "O", "Y", "Y", "Y", "Y", "In", "In", "In", "In", "In", "In", "In", "In", "Y", "Y", "In", "In", "In", "In", "In", "In", "Y", "Y", "In", "In", "In", "In", "In", "In", "Y", "Y"], "cartesian_positions_angstrom": [[0.696, 3.124, -15.382], [0.844, 9.249, -15.375], [0.88, 6.162, -14.999], [-3.904, 6.164, -14.998], [-1.51, 7.866, -14.197], [3.049, 4.678, -12.825], [-1.542, 5.401, -12.393], [0.38, 1.866, -12.324], [1.139, 7.978, -12.317], [-1.519, 3.212, -11.979], [0.133, 9.87, -11.761], [1.409, 3.735, -11.763], [3.037, 6.305, -10.982], [-0.05, 6.349, -10.911], [-2.997, 6.358, -10.912], [-1.519, 3.225, -10.065], [-0.024, 9.472, -9.995], [1.55, 3.341, -9.995], [0.04, 2.248, -9.959], [1.481, 8.371, -9.958], [-1.515, 8.475, -9.768], [-0.003, 0.35, -9.595], [1.515, 6.474, -9.594], [-1.519, 6.595, -9.525], [-1.523, 4.676, -8.96], [0.003, 10.846, -8.828], [1.515, 4.715, -8.827], [3.038, 6.738, -8.21], [-3.027, 6.726, -8.17], [-0.01, 6.723, -8.169], [-3.04, 4.869, -7.396], [0.002, 4.868, -7.394], [3.039, 4.89, -7.351], [1.514, 9.063, -7.251], [0.004, 2.935, -7.25], [-1.519, 9.091, -7.148], [3.037, 8.078, -6.839], [-0.001, 8.074, -6.817], [-3.038, 8.074, -6.817], [-1.519, 5.184, -6.3], [0.009, 11.363, -6.273], [1.511, 5.235, -6.272], [3.037, 7.627, -5.086], [0.002, 7.609, -5.07], [-3.041, 7.61, -5.07], [-1.519, 4.751, -4.484], [0.0, 10.878, -4.484], [1.519, 4.751, -4.484], [-1.519, 9.885, -4.196], [0.0, 3.757, -4.196], [1.519, 9.885, -4.196], [-1.519, 7.976, -3.866], [0.0, 1.848, -3.866], [1.519, 7.976, -3.866], [-1.519, 6.085, -3.178], [0.0, 12.213, -3.178], [1.519, 6.085, -3.178], [3.038, 8.141, -2.462], [0.0, 8.141, -2.462], [-3.038, 8.141, -2.462], [3.038, 6.251, -1.775], [0.0, 6.251, -1.775], [-3.038, 6.251, -1.775], [3.038, 4.341, -1.445], [0.0, 4.341, -1.445], [-3.038, 4.341, -1.445], [-1.519, 3.348, -1.156], [0.0, 9.476, -1.156], [1.519, 3.348, -1.156], [-1.519, 6.604, -0.616], [0.0, 0.476, -0.616], [1.519, 6.604, -0.616], [-1.519, 2.88, 0.616], [0.0, 9.008, 0.616], [1.519, 2.88, 0.616], [-1.519, 6.136, 1.156], [0.0, 0.008, 1.156], [1.519, 6.136, 1.156], [3.038, 5.143, 1.445], [0.0, 5.143, 1.445], [-3.038, 5.143, 1.445], [-1.519, 9.361, 1.775], [0.0, 3.233, 1.775], [1.519, 9.361, 1.775], [-1.519, 7.471, 2.462], [0.0, 1.343, 2.462], [1.519, 7.471, 2.462], [-1.519, 3.399, 3.178], [0.0, 9.527, 3.178], [1.519, 3.399, 3.178], [3.038, 7.636, 3.866], [0.0, 7.636, 3.866], [-3.038, 7.636, 3.866], [3.038, 5.727, 4.196], [0.0, 5.727, 4.196], [-3.038, 5.727, 4.196], [-1.519, 4.734, 4.484], [0.0, 10.861, 4.484], [1.519, 4.734, 4.484], [-1.518, 8.0, 5.047], [-0.007, 1.889, 5.04], [1.527, 8.002, 5.06], [-1.516, 4.28, 6.294], [0.018, 10.397, 6.272], [1.496, 4.289, 6.281], [-0.006, 1.404, 6.779], [-1.52, 7.506, 6.797], [1.529, 7.549, 6.816], [-3.054, 6.532, 7.102], [0.013, 6.566, 7.179], [3.044, 6.541, 7.199], [3.039, 4.609, 7.354], [-3.023, 4.632, 7.428], [-0.016, 4.663, 7.44], [-1.517, 8.887, 8.074], [-0.01, 2.726, 8.138], [1.524, 8.861, 8.194], [0.034, 10.869, 8.845], [1.476, 4.781, 8.865], [-1.487, 4.814, 8.925], [1.545, 2.832, 9.404], [-1.492, 3.001, 9.504], [-0.043, 9.019, 9.536], [-2.95, 7.102, 9.719], [3.015, 7.159, 9.9], [-0.081, 7.178, 9.932], [-4.493, 6.196, 9.927], [1.423, 6.187, 10.029], [-1.555, 6.09, 10.504], [-1.56, 9.412, 10.674], [0.076, 2.971, 10.881], [1.684, 9.192, 10.952], [-0.074, 12.06, 11.768], [1.481, 5.97, 11.943], [3.208, 7.644, 12.161], [1.697, 3.75, 12.263], [-3.244, 4.53, 12.505], [-0.225, 6.594, 13.322], [-0.706, 3.649, 14.443], [-0.684, 9.469, 14.557], [-3.101, 7.797, 15.135], [1.745, 7.933, 15.555], [1.654, 4.934, 15.749], [-2.98, 4.977, 15.882], [3.922, 6.442, 17.481], [-0.67, 6.429, 17.465], [-0.669, 9.462, 17.666], [-0.652, 3.341, 17.642], [-2.921, 4.889, 19.229], [1.601, 4.905, 19.172], [1.622, 7.928, 19.23], [-2.946, 7.918, 19.228], [-0.669, 9.462, 20.894], [-0.649, 3.332, 20.934], [-0.652, 6.4, 20.955], [3.893, 6.378, 20.926], [1.654, 7.918, 22.592], [-2.97, 7.912, 22.586], [1.593, 4.895, 22.645], [-2.913, 4.893, 22.648], [-0.663, 6.444, 24.484], [3.9, 6.392, 24.443], [-0.653, 3.314, 24.254], [-0.659, 9.433, 24.056]]}, "structure_relaxed_in_r2scan": {"lattice_angstrom": [[4.557, 6.128, 0.0], [-4.557, 6.128, 0.0], [0.896, 1.706, 41.134]], "species": ["In", "In", "In", "In", "In", "Y", "Y", "Y", "Y", "O", "O", "O", "O", "O", "O", "Ga", "Ga", "Ga", "O", "O", "O", "Ga", "Ga", "Ga", "O", "O", "O", "O", "O", "O", "Ga", "Ga", "Ga", "O", "O", "O", "Ga", "Ga", "Ga", "O", "O", "O", "O", "O", "O", "Ga", "Ga", "Ga", "O", "O", "O", "Ga", "Ga", "Ga", "O", "O", "O", "O", "O", "O", "Ga", "Ga", "Ga", "O", "O", "O", "Ga", "Ga", "Ga", "O", "O", "O", "O", "O", "O", "Ga", "Ga", "Ga", "O", "O", "O", "Ga", "Ga", "Ga", "O", "O", "O", "O", "O", "O", "Ga", "Ga", "Ga", "O", "O", "O", "Ga", "Ga", "Ga", "O", "O", "O", "O", "O", "O", "Ga", "Ga", "Ga", "O", "O", "O", "Ga", "Ga", "Ga", "O", "O", "O", "O", "O", "O", "Ga", "Ga", "Ga", "O", "O", "O", "Ga", "Ga", "Ga", "O", "O", "O", "O", "O", "Y", "Y", "Y", "Y", "In", "In", "In", "In", "In", "In", "In", "In", "Y", "Y", "In", "In", "In", "In", "In", "In", "Y", "Y", "In", "In", "In", "In", "In", "In", "Y", "Y"], "cartesian_positions_angstrom": [[0.69, 3.154, -15.315], [0.849, 9.281, -15.304], [0.811, 6.132, -14.943], [-3.85, 6.132, -14.939], [-1.512, 7.879, -14.143], [3.042, 4.604, -12.969], [-1.529, 5.4, -12.418], [0.4, 1.884, -12.355], [1.124, 8.001, -12.348], [-1.518, 3.225, -11.95], [0.107, 9.89, -11.744], [1.424, 3.762, -11.743], [3.037, 6.299, -10.91], [-0.057, 6.36, -10.872], [-2.981, 6.362, -10.872], [-1.518, 3.218, -10.06], [-0.027, 9.482, -9.997], [1.55, 3.353, -9.995], [0.047, 2.252, -9.934], [1.475, 8.379, -9.931], [-1.517, 8.491, -9.705], [-0.008, 0.341, -9.629], [1.526, 6.468, -9.626], [-1.518, 6.602, -9.529], [-1.519, 4.665, -8.917], [0.006, 10.846, -8.796], [1.514, 4.717, -8.794], [3.038, 6.74, -8.168], [-3.017, 6.724, -8.138], [-0.019, 6.723, -8.137], [-3.038, 4.878, -7.401], [-0.0, 4.877, -7.4], [3.039, 4.904, -7.36], [1.514, 9.072, -7.18], [0.005, 2.944, -7.18], [-1.519, 9.105, -7.08], [3.038, 8.073, -6.834], [-0.005, 8.073, -6.819], [-3.033, 8.073, -6.819], [-1.519, 5.194, -6.275], [0.01, 11.37, -6.251], [1.51, 5.242, -6.251], [3.038, 7.639, -5.051], [0.002, 7.625, -5.041], [-3.04, 7.625, -5.041], [-1.519, 4.751, -4.484], [0.0, 10.878, -4.484], [1.519, 4.751, -4.484], [-1.519, 9.885, -4.196], [0.0, 3.757, -4.196], [1.519, 9.885, -4.196], [-1.519, 7.976, -3.866], [0.0, 1.848, -3.866], [1.519, 7.976, -3.866], [-1.519, 6.085, -3.178], [0.0, 12.213, -3.178], [1.519, 6.085, -3.178], [3.038, 8.141, -2.462], [0.0, 8.141, -2.462], [-3.038, 8.141, -2.462], [3.038, 6.251, -1.775], [0.0, 6.251, -1.775], [-3.038, 6.251, -1.775], [3.038, 4.341, -1.445], [0.0, 4.341, -1.445], [-3.038, 4.341, -1.445], [-1.519, 3.348, -1.156], [0.0, 9.476, -1.156], [1.519, 3.348, -1.156], [-1.519, 6.604, -0.616], [0.0, 0.476, -0.616], [1.519, 6.604, -0.616], [-1.519, 2.88, 0.616], [0.0, 9.008, 0.616], [1.519, 2.88, 0.616], [-1.519, 6.136, 1.156], [0.0, 0.008, 1.156], [1.519, 6.136, 1.156], [3.038, 5.143, 1.445], [0.0, 5.143, 1.445], [-3.038, 5.143, 1.445], [-1.519, 9.361, 1.775], [0.0, 3.233, 1.775], [1.519, 9.361, 1.775], [-1.519, 7.471, 2.462], [0.0, 1.343, 2.462], [1.519, 7.471, 2.462], [-1.519, 3.399, 3.178], [0.0, 9.527, 3.178], [1.519, 3.399, 3.178], [3.038, 7.636, 3.866], [0.0, 7.636, 3.866], [-3.038, 7.636, 3.866], [3.038, 5.727, 4.196], [0.0, 5.727, 4.196], [-3.038, 5.727, 4.196], [-1.519, 4.734, 4.484], [0.0, 10.861, 4.484], [1.519, 4.734, 4.484], [-1.52, 7.991, 5.022], [-0.006, 1.871, 5.014], [1.526, 7.987, 5.034], [-1.521, 4.267, 6.26], [0.012, 10.397, 6.255], [1.497, 4.288, 6.258], [-0.006, 1.398, 6.776], [-1.526, 7.518, 6.804], [1.521, 7.555, 6.82], [-3.052, 6.519, 7.038], [0.006, 6.553, 7.09], [3.038, 6.536, 7.142], [3.034, 4.601, 7.371], [-3.02, 4.623, 7.438], [-0.028, 4.655, 7.433], [-1.541, 8.893, 8.051], [-0.012, 2.728, 8.092], [1.52, 8.871, 8.153], [0.003, 10.88, 8.819], [1.464, 4.796, 8.824], [-1.505, 4.811, 8.855], [1.524, 2.834, 9.402], [-1.494, 3.009, 9.516], [-0.025, 9.043, 9.61], [-2.986, 7.099, 9.677], [2.975, 7.16, 9.892], [-0.104, 7.178, 9.838], [-4.532, 6.204, 9.93], [1.386, 6.178, 10.033], [-1.562, 6.127, 10.489], [-1.602, 9.406, 10.647], [0.04, 2.995, 10.797], [1.601, 9.249, 10.864], [-0.085, 12.044, 11.751], [1.42, 5.947, 11.916], [3.109, 7.552, 12.21], [1.66, 3.734, 12.296], [-3.221, 4.545, 12.529], [-0.248, 6.485, 13.598], [-0.695, 3.535, 14.38], [-0.65, 9.472, 14.487], [-3.079, 7.787, 15.174], [1.791, 7.896, 15.532], [1.7, 4.87, 15.655], [-2.896, 4.95, 15.859], [3.952, 6.378, 17.41], [-0.574, 6.367, 17.435], [-0.64, 9.395, 17.594], [-0.594, 3.266, 17.574], [-2.877, 4.821, 19.129], [1.651, 4.826, 19.112], [1.669, 7.882, 19.18], [-2.892, 7.866, 19.193], [-0.611, 9.384, 20.832], [-0.616, 3.254, 20.87], [-0.605, 6.302, 20.86], [3.938, 6.309, 20.838], [1.694, 7.864, 22.492], [-2.928, 7.858, 22.478], [1.635, 4.81, 22.565], [-2.871, 4.814, 22.59], [-0.618, 6.345, 24.343], [3.943, 6.319, 24.342], [-0.617, 3.213, 24.203], [-0.623, 9.349, 23.962]]}}, {"contact_face": "(100)", "contact_strains_percent": [-6.1, -6.9], "area_angstrom2": 74.5, "formula": "Ga64In40O105Y19", "electron_barrier_eV": -0.07, "hole_barrier_eV": 4.26, "interface_energy_J_per_m2": -2.39, "rough_electron_barriers_at_the_semiconductors_upper_and_lower_faces_from_the_field_in_its_middle_eV": [0.09, -0.23], "k_mesh": [4, 2, 1], "largest_force_eV_per_angstrom": 0.073, "relaxation_settled": true, "thickest_mixed_layer_angstrom": 1.2, "contact_atoms": 59, "contact_atoms_over_3.6_angstrom_from_the_semiconductors": 44, "structure_from_the_learned_potential": {"lattice_angstrom": [[-6.077, 0.0, 0.0], [0.0, -12.256, 0.0], [-2.365, -0.322, 44.076]], "species": ["In", "In", "In", "In", "In", "In", "In", "In", "In", "In", "In", "In", "Y", "Y", "Y", "Y", "Y", "Y", "O", "O", "O", "O", "O", "O", "O", "O", "Ga", "Ga", "Ga", "Ga", "O", "O", "O", "O", "Ga", "Ga", "Ga", "Ga", "O", "O", "O", "O", "O", "O", "O", "O", "Ga", "Ga", "Ga", "Ga", "O", "O", "O", "O", "Ga", "Ga", "Ga", "Ga", "O", "O", "O", "O", "O", "O", "O", "O", "Ga", "Ga", "Ga", "Ga", "O", "O", "O", "O", "Ga", "Ga", "Ga", "Ga", "O", "O", "O", "O", "O", "O", "O", "O", "Ga", "Ga", "Ga", "Ga", "O", "O", "O", "O", "Ga", "Ga", "Ga", "Ga", "O", "O", "O", "O", "O", "O", "O", "O", "Ga", "Ga", "Ga", "Ga", "O", "O", "O", "O", "Ga", "Ga", "Ga", "Ga", "O", "O", "O", "O", "O", "O", "O", "O", "Ga", "Ga", "Ga", "Ga", "O", "O", "O", "O", "Ga", "Ga", "Ga", "Ga", "O", "O", "O", "O", "O", "O", "O", "O", "Ga", "Ga", "Ga", "Ga", "O", "O", "O", "O", "Ga", "Ga", "Ga", "Ga", "O", "O", "O", "O", "O", "O", "O", "O", "Ga", "Ga", "Ga", "O", "Ga", "O", "O", "O", "Ga", "Ga", "Ga", "Ga", "O", "O", "O", "O", "O", "O", "O", "O", "Y", "Y", "Y", "Y", "O", "Y", "In", "In", "In", "In", "In", "In", "In", "In", "In", "In", "In", "In", "Y", "Y", "Y", "Y", "In", "In", "In", "In", "In", "In", "In", "In", "In", "In", "In", "In", "Y", "Y", "Y", "Y", "In", "In", "In", "In"], "cartesian_positions_angstrom": [[-5.141, -11.35, -17.236], [-2.442, -5.222, -17.235], [-2.495, -1.978, -16.876], [-5.097, -8.094, -16.858], [-2.127, -8.144, -16.777], [-5.358, -5.111, -16.807], [-5.47, -2.017, -16.789], [-2.235, -11.249, -16.794], [-1.271, -3.871, -14.962], [-0.246, -9.998, -14.964], [-4.376, -0.081, -14.455], [-3.225, -6.201, -14.454], [-4.663, -3.118, -13.545], [-2.937, -9.246, -13.549], [-1.678, -1.184, -12.907], [-5.922, -7.314, -12.905], [-1.718, -4.629, -12.057], [-5.879, -10.758, -12.057], [-0.183, -2.668, -12.004], [-1.34, -8.796, -12.006], [-3.033, -2.708, -11.977], [-4.564, -8.839, -11.977], [-1.466, -12.135, -11.064], [-0.054, -6.006, -11.067], [-4.626, -12.018, -10.715], [-2.972, -5.89, -10.713], [-0.021, -2.737, -10.154], [-1.5, -8.864, -10.155], [-3.136, -2.801, -10.087], [-4.461, -8.93, -10.087], [-4.638, -3.807, -9.906], [-1.551, -3.786, -9.91], [-2.96, -9.935, -9.905], [-6.048, -9.913, -9.911], [-2.963, -11.854, -9.773], [-4.637, -5.726, -9.775], [-1.63, -5.702, -9.332], [-5.97, -11.83, -9.334], [-3.018, -1.388, -8.948], [-4.582, -7.516, -8.948], [-1.514, -7.578, -8.863], [-0.005, -1.45, -8.862], [-1.499, -11.645, -8.214], [-0.021, -5.517, -8.216], [-3.065, -5.523, -8.056], [-4.531, -11.651, -8.059], [-1.512, -1.274, -7.422], [-6.083, -7.402, -7.423], [-3.058, -7.377, -7.364], [-4.538, -1.25, -7.365], [-1.516, -3.194, -7.218], [-0.003, -9.323, -7.218], [-4.544, -3.169, -7.198], [-3.053, -9.296, -7.198], [-1.534, -10.3, -6.841], [-6.062, -4.173, -6.841], [-3.037, -4.155, -6.778], [-4.559, -10.284, -6.779], [-4.587, -7.064, -6.289], [-3.009, -0.936, -6.289], [-1.512, -7.056, -6.285], [-0.006, -0.927, -6.284], [-4.558, -10.778, -5.046], [-3.039, -4.65, -5.045], [-1.524, -10.763, -5.084], [0.003, -4.635, -5.084], [-4.557, -7.505, -4.484], [-3.038, -1.377, -4.484], [-1.519, -7.505, -4.484], [0.0, -1.377, -4.484], [-4.557, -2.371, -4.196], [-3.038, -8.498, -4.196], [-1.519, -2.371, -4.196], [0.0, -8.498, -4.196], [-4.557, -4.28, -3.866], [-3.038, -10.408, -3.866], [-1.519, -4.28, -3.866], [0.0, -10.408, -3.866], [-4.557, -6.171, -3.178], [-3.038, -0.043, -3.178], [-1.519, -6.171, -3.178], [0.0, -0.043, -3.178], [-4.557, -10.242, -2.462], [-3.038, -4.115, -2.462], [-1.519, -10.242, -2.462], [0.0, -4.115, -2.462], [-4.557, -12.133, -1.775], [-3.038, -6.005, -1.775], [-1.519, -12.133, -1.775], [0.0, -6.005, -1.775], [-4.557, -1.787, -1.445], [-3.038, -7.915, -1.445], [-1.519, -1.787, -1.445], [0.0, -7.915, -1.445], [-4.557, -8.908, -1.156], [-3.038, -2.78, -1.156], [-1.519, -8.908, -1.156], [0.0, -2.78, -1.156], [-4.557, -5.652, -0.616], [-3.038, -11.78, -0.616], [-1.519, -5.652, -0.616], [0.0, -11.78, -0.616], [-4.557, -9.376, 0.616], [-3.038, -3.248, 0.616], [-1.519, -9.376, 0.616], [0.0, -3.248, 0.616], [-4.557, -6.119, 1.156], [-3.038, -12.247, 1.156], [-1.519, -6.119, 1.156], [0.0, -12.247, 1.156], [-4.557, -0.985, 1.445], [-3.038, -7.113, 1.445], [-1.519, -0.985, 1.445], [0.0, -7.113, 1.445], [-4.557, -2.894, 1.775], [-3.038, -9.022, 1.775], [-1.519, -2.894, 1.775], [0.0, -9.022, 1.775], [-4.557, -4.785, 2.462], [-3.038, -10.913, 2.462], [-1.519, -4.785, 2.462], [0.0, -10.913, 2.462], [-4.557, -8.857, 3.178], [-3.038, -2.729, 3.178], [-1.519, -8.857, 3.178], [0.0, -2.729, 3.178], [-4.557, -10.747, 3.866], [-3.038, -4.619, 3.866], [-1.519, -10.747, 3.866], [0.0, -4.619, 3.866], [-4.557, -0.401, 4.196], [-3.038, -6.529, 4.196], [-1.519, -0.401, 4.196], [0.0, -6.529, 4.196], [-4.557, -7.522, 4.484], [-3.038, -1.394, 4.484], [-1.519, -7.522, 4.484], [0.0, -1.394, 4.484], [-4.562, -4.247, 5.042], [-3.034, -10.386, 5.047], [-1.52, -4.264, 5.059], [0.003, -10.392, 5.058], [-4.59, -7.972, 6.283], [-3.019, -1.849, 6.274], [-1.523, -7.958, 6.282], [0.014, -1.849, 6.272], [-4.576, -4.742, 6.784], [-3.014, -10.849, 6.804], [-1.538, -4.753, 6.813], [-6.056, -10.84, 6.823], [-3.069, -5.744, 7.123], [-4.533, -11.842, 7.17], [-1.499, -11.847, 7.191], [-0.008, -5.716, 7.208], [-4.537, -1.5, 7.371], [-3.066, -7.654, 7.382], [-1.505, -1.511, 7.388], [-0.016, -7.642, 7.431], [-3.032, -9.489, 8.082], [-4.546, -3.378, 8.084], [-1.498, -3.384, 8.12], [-0.047, -9.509, 8.15], [-0.013, -1.328, 8.853], [-1.509, -7.405, 8.906], [-3.056, -1.383, 8.899], [-4.594, -7.543, 8.949], [-1.622, -9.274, 9.4], [-6.003, -3.193, 9.421], [-3.023, -3.255, 9.549], [-2.927, -5.137, 9.734], [-4.709, -9.318, 9.809], [-4.732, -11.246, 9.87], [-1.737, -11.272, 9.914], [-5.928, -5.093, 9.938], [-0.168, 0.026, 10.072], [-4.394, -6.15, 10.1], [-3.278, -0.03, 10.106], [-1.415, -6.065, 10.184], [-1.399, -3.008, 10.755], [-4.518, -3.006, 10.766], [-3.072, -9.141, 10.792], [-0.261, -9.22, 10.826], [-4.337, -6.161, 11.944], [-0.422, -0.124, 11.943], [-3.257, -0.23, 11.997], [-1.283, -5.952, 12.024], [-1.715, -10.344, 12.049], [-5.625, -4.338, 12.219], [-1.832, -1.894, 12.475], [-2.814, -6.496, 13.36], [-6.054, -2.455, 13.343], [-4.96, -0.637, 13.426], [-3.45, -9.65, 14.72], [-5.932, -7.378, 14.608], [-3.28, -3.646, 14.737], [-0.4, -10.379, 14.966], [-1.573, -5.427, 16.657], [-4.679, -5.439, 16.761], [-1.573, -2.308, 16.77], [-4.571, -11.584, 17.014], [-4.75, -2.255, 16.87], [-1.639, -8.427, 17.08], [-1.568, -11.683, 17.264], [-4.677, -8.428, 17.234], [-3.178, -0.831, 19.574], [-0.063, -10.008, 19.658], [-3.079, -6.876, 19.556], [-0.1, -3.896, 19.453], [-0.134, -0.832, 19.848], [-3.103, -9.993, 19.47], [-0.05, -6.923, 19.882], [-3.132, -3.859, 18.97], [-4.628, -2.427, 22.032], [-1.667, -11.502, 22.109], [-4.559, -8.499, 22.082], [-1.648, -5.35, 22.06], [-4.605, -11.51, 22.101], [-1.626, -8.517, 22.089], [-4.577, -5.342, 22.061], [-1.692, -2.411, 22.028], [-3.208, -0.861, 24.625], [0.013, -9.983, 24.583], [-3.037, -6.992, 24.633], [-0.19, -3.856, 24.584], [-0.152, -0.828, 24.222], [-3.046, -10.03, 24.809], [-0.018, -6.927, 24.221], [-3.21, -3.903, 24.759]]}, "structure_relaxed_in_r2scan": {"lattice_angstrom": [[-6.077, 0.0, 0.0], [0.0, -12.256, 0.0], [-2.391, -0.36, 43.742]], "species": ["In", "In", "In", "In", "In", "In", "In", "In", "In", "In", "In", "In", "Y", "Y", "Y", "Y", "Y", "Y", "O", "O", "O", "O", "O", "O", "O", "O", "Ga", "Ga", "Ga", "Ga", "O", "O", "O", "O", "Ga", "Ga", "Ga", "Ga", "O", "O", "O", "O", "O", "O", "O", "O", "Ga", "Ga", "Ga", "Ga", "O", "O", "O", "O", "Ga", "Ga", "Ga", "Ga", "O", "O", "O", "O", "O", "O", "O", "O", "Ga", "Ga", "Ga", "Ga", "O", "O", "O", "O", "Ga", "Ga", "Ga", "Ga", "O", "O", "O", "O", "O", "O", "O", "O", "Ga", "Ga", "Ga", "Ga", "O", "O", "O", "O", "Ga", "Ga", "Ga", "Ga", "O", "O", "O", "O", "O", "O", "O", "O", "Ga", "Ga", "Ga", "Ga", "O", "O", "O", "O", "Ga", "Ga", "Ga", "Ga", "O", "O", "O", "O", "O", "O", "O", "O", "Ga", "Ga", "Ga", "Ga", "O", "O", "O", "O", "Ga", "Ga", "Ga", "Ga", "O", "O", "O", "O", "O", "O", "O", "O", "Ga", "Ga", "Ga", "Ga", "O", "O", "O", "O", "Ga", "Ga", "Ga", "Ga", "O", "O", "O", "O", "O", "O", "O", "O", "Ga", "Ga", "Ga", "O", "Ga", "O", "O", "O", "Ga", "Ga", "Ga", "Ga", "O", "O", "O", "O", "O", "O", "O", "O", "Y", "Y", "Y", "Y", "O", "Y", "In", "In", "In", "In", "In", "In", "In", "In", "In", "In", "In", "In", "Y", "Y", "Y", "Y", "In", "In", "In", "In", "In", "In", "In", "In", "In", "In", "In", "In", "Y", "Y", "Y", "Y", "In", "In", "In", "In"], "cartesian_positions_angstrom": [[-5.162, -11.283, -17.136], [-2.434, -5.157, -17.147], [-2.53, -1.919, -16.799], [-5.052, -8.047, -16.781], [-2.078, -8.053, -16.706], [-5.342, -5.084, -16.734], [-5.502, -1.925, -16.712], [-2.253, -11.213, -16.714], [-1.238, -3.794, -14.953], [-0.278, -9.933, -14.938], [-4.31, -0.03, -14.438], [-3.286, -6.176, -14.445], [-4.629, -3.037, -13.58], [-2.967, -9.174, -13.572], [-1.637, -1.168, -12.961], [-5.956, -7.309, -12.943], [-1.741, -4.601, -12.089], [-5.852, -10.735, -12.08], [-0.157, -2.664, -11.991], [-1.364, -8.793, -11.981], [-3.028, -2.668, -11.947], [-4.566, -8.795, -11.94], [-1.403, -12.151, -10.957], [-0.118, -6.019, -10.964], [-4.606, -12.03, -10.708], [-2.991, -5.896, -10.712], [-0.013, -2.748, -10.159], [-1.508, -8.882, -10.151], [-3.125, -2.804, -10.082], [-4.473, -8.935, -10.074], [-4.629, -3.812, -9.855], [-1.544, -3.793, -9.896], [-2.97, -9.944, -9.85], [-6.053, -9.923, -9.887], [-2.962, -11.863, -9.778], [-4.634, -5.731, -9.78], [-1.589, -5.733, -9.398], [-6.01, -11.864, -9.394], [-3.026, -1.402, -8.906], [-4.572, -7.527, -8.908], [-1.52, -7.598, -8.834], [-0.002, -1.472, -8.833], [-1.5, -11.658, -8.173], [-0.021, -5.529, -8.177], [-3.017, -5.534, -8.055], [-4.581, -11.663, -8.052], [-1.518, -1.271, -7.42], [-6.079, -7.396, -7.42], [-3.051, -7.378, -7.386], [-4.545, -1.252, -7.386], [-1.515, -3.186, -7.15], [-0.005, -9.312, -7.149], [-4.54, -3.174, -7.13], [-3.057, -9.3, -7.13], [-1.534, -10.308, -6.843], [-6.063, -4.181, -6.844], [-3.03, -4.178, -6.792], [-4.567, -10.305, -6.792], [-4.576, -7.052, -6.27], [-3.02, -0.926, -6.27], [-1.512, -7.057, -6.263], [-0.008, -0.932, -6.263], [-4.558, -10.762, -5.022], [-3.038, -4.634, -5.022], [-1.522, -10.75, -5.053], [0.002, -4.622, -5.054], [-4.557, -7.505, -4.484], [-3.038, -1.377, -4.484], [-1.519, -7.505, -4.484], [0.0, -1.377, -4.484], [-4.557, -2.371, -4.196], [-3.038, -8.498, -4.196], [-1.519, -2.371, -4.196], [0.0, -8.498, -4.196], [-4.557, -4.28, -3.866], [-3.038, -10.408, -3.866], [-1.519, -4.28, -3.866], [0.0, -10.408, -3.866], [-4.557, -6.171, -3.178], [-3.038, -0.043, -3.178], [-1.519, -6.171, -3.178], [0.0, -0.043, -3.178], [-4.557, -10.242, -2.462], [-3.038, -4.115, -2.462], [-1.519, -10.242, -2.462], [0.0, -4.115, -2.462], [-4.557, -12.133, -1.775], [-3.038, -6.005, -1.775], [-1.519, -12.133, -1.775], [0.0, -6.005, -1.775], [-4.557, -1.787, -1.445], [-3.038, -7.915, -1.445], [-1.519, -1.787, -1.445], [0.0, -7.915, -1.445], [-4.557, -8.908, -1.156], [-3.038, -2.78, -1.156], [-1.519, -8.908, -1.156], [0.0, -2.78, -1.156], [-4.557, -5.652, -0.616], [-3.038, -11.78, -0.616], [-1.519, -5.652, -0.616], [0.0, -11.78, -0.616], [-4.557, -9.376, 0.616], [-3.038, -3.248, 0.616], [-1.519, -9.376, 0.616], [0.0, -3.248, 0.616], [-4.557, -6.119, 1.156], [-3.038, -12.247, 1.156], [-1.519, -6.119, 1.156], [0.0, -12.247, 1.156], [-4.557, -0.985, 1.445], [-3.038, -7.113, 1.445], [-1.519, -0.985, 1.445], [0.0, -7.113, 1.445], [-4.557, -2.894, 1.775], [-3.038, -9.022, 1.775], [-1.519, -2.894, 1.775], [0.0, -9.022, 1.775], [-4.557, -4.785, 2.462], [-3.038, -10.913, 2.462], [-1.519, -4.785, 2.462], [0.0, -10.913, 2.462], [-4.557, -8.857, 3.178], [-3.038, -2.729, 3.178], [-1.519, -8.857, 3.178], [0.0, -2.729, 3.178], [-4.557, -10.747, 3.866], [-3.038, -4.619, 3.866], [-1.519, -10.747, 3.866], [0.0, -4.619, 3.866], [-4.557, -0.401, 4.196], [-3.038, -6.529, 4.196], [-1.519, -0.401, 4.196], [0.0, -6.529, 4.196], [-4.557, -7.522, 4.484], [-3.038, -1.394, 4.484], [-1.519, -7.522, 4.484], [0.0, -1.394, 4.484], [-4.563, -4.263, 5.022], [-3.035, -10.402, 5.027], [-1.519, -4.279, 5.039], [0.001, -10.407, 5.036], [-4.58, -7.98, 6.269], [-3.027, -1.851, 6.262], [-1.522, -7.959, 6.264], [0.009, -1.845, 6.258], [-4.575, -4.738, 6.793], [-3.021, -10.853, 6.809], [-1.536, -4.754, 6.822], [-6.065, -10.847, 6.825], [-3.066, -5.752, 7.056], [-4.542, -11.852, 7.107], [-1.508, -11.862, 7.136], [-0.005, -5.732, 7.151], [-4.545, -1.508, 7.399], [-3.058, -7.658, 7.409], [-1.512, -1.522, 7.409], [-0.011, -7.658, 7.443], [-3.007, -9.498, 8.065], [-4.564, -3.38, 8.07], [-1.494, -3.382, 8.096], [-0.058, -9.512, 8.115], [-0.01, -1.323, 8.844], [-1.519, -7.414, 8.879], [-3.071, -1.374, 8.875], [-4.58, -7.545, 8.923], [-1.604, -9.295, 9.417], [-6.022, -3.201, 9.463], [-3.043, -3.254, 9.584], [-2.937, -5.141, 9.666], [-4.672, -9.315, 9.859], [-4.694, -11.248, 9.827], [-1.693, -11.282, 9.907], [-5.961, -5.108, 9.924], [-0.124, 0.022, 10.105], [-4.413, -6.133, 10.09], [-3.234, -0.023, 10.125], [-1.447, -6.075, 10.196], [-1.451, -2.974, 10.717], [-4.556, -3.039, 10.746], [-3.029, -9.147, 10.782], [-0.23, -9.212, 10.797], [-4.3, -6.183, 11.908], [-0.369, -0.117, 11.95], [-3.227, -0.24, 11.99], [-1.323, -5.95, 12.013], [-1.648, -10.359, 12.118], [-5.627, -4.428, 12.314], [-1.793, -1.904, 12.516], [-2.824, -6.553, 13.415], [-6.004, -2.464, 13.295], [-4.904, -0.638, 13.507], [-3.27, -9.833, 14.82], [-5.941, -7.341, 14.571], [-3.257, -3.677, 14.734], [-0.208, -10.286, 14.93], [-1.543, -5.399, 16.604], [-4.717, -5.424, 16.735], [-1.559, -2.256, 16.731], [-4.645, -11.639, 16.975], [-4.78, -2.263, 16.825], [-1.635, -8.359, 16.968], [-1.657, -11.639, 17.04], [-4.664, -8.39, 17.065], [-3.167, -0.828, 19.452], [-0.111, -10.014, 19.563], [-3.114, -6.889, 19.439], [-0.096, -3.897, 19.444], [-0.134, -0.839, 19.717], [-3.146, -9.998, 19.246], [-0.084, -6.936, 19.75], [-3.118, -3.857, 18.807], [-4.64, -2.416, 21.888], [-1.688, -11.497, 21.927], [-4.566, -8.509, 21.925], [-1.678, -5.357, 21.896], [-4.609, -11.5, 21.932], [-1.648, -8.519, 21.93], [-4.591, -5.348, 21.896], [-1.72, -2.407, 21.886], [-3.236, -0.869, 24.42], [-0.013, -9.971, 24.344], [-3.054, -6.995, 24.421], [-0.197, -3.839, 24.322], [-0.172, -0.806, 24.031], [-3.072, -10.031, 24.627], [-0.045, -6.915, 24.007], [-3.211, -3.906, 24.6]]}}], "notes_on_the_results": {"notes": ["in cells 1 and 2 one or more of the contact's atoms have at least four O neighbours, as in their oxide, which the mixed layer's thickness can miss; the barrier is that of this reacted interface", "in cells 1 and 2 the two interfaces together hold much more O than the semiconductor's formula gives, as the search could add and remove atoms; a real contact with less O to draw on could have another barrier", "at electron barriers under 0.31 eV the Fermi level is inside r²SCAN's own conduction band, whose electrons may hold the barrier up", "a negative interface energy may mean that the two crystals gain by reacting, or may come from where a free chemical potential was put in its range. The barrier is that of the arrangements found, and another search could give a different one", "the search could add or remove atoms at the chemical potentials given, as if from a reservoir, and the interface energy includes what that gained; had the two crystals been their only source, with pure elements left over, the same cells would give 0.08 J/m², or less if those elements reacted in turn", "the valence edge is the highest level on the k-mesh, without spin–orbit coupling, so the gap and the hole barrier may be a little over this method's converged values"]}, "run_times": ["structure search with the learned potential PET-MAD, 2 runs (164 to 228 atoms): 820 to 1,234 s each on 16 vCPUs (AMD EPYC).", "r²SCAN relaxation, 2 runs (164 to 228 atoms): 378 to 424 s each on 16 vCPUs (AMD EPYC, Intel Xeon).", "r²SCAN single point (164 atoms): 794 s on 16 vCPUs (AMD EPYC).", "r²SCAN single point (228 atoms): 261 s on 16 vCPUs (AMD EPYC)."]}